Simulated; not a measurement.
{"material": "amorphous Hf₅₉La₄₁ oxynitride with 29% N", "family": "amorphous high-κ oxides", "design": {"base": "Hf", "second": "La", "second_percent": 41, "third": null, "third_percent": 0, "fourth": null, "fourth_percent": 0, "nitrogen": 29}, "nominal_atomic_percent": {"Hf": 22.98, "La": 15.97, "N": 17.71, "O": 43.35}, "method": "One cell of this glass, which learned potentials quenched from the melt and DFT then relaxed. One cell's values scatter about the glass's. Springs kept the hot anions from pairing. So fast a quench leaves more disorder than a real glass has, and the composition may really crystallise or unmix. VASP then calculated the cells in r²SCAN+rVV10 at one k-point, without spin. A cell counts as relaxed if no force is over 0.15 eV/Å. A learned potential proposes how the ions follow a strain or a field, and directions in which it slides are pinned. That can leave one cell's modulus a fifth too high. The moduli are Voigt's averages, an upper bound. Neighbours are counted within 1.32 times the cation's usual distance to its three nearest anions, and their means are over the cations. The mean bond length averages each kind of bond's median. The formation energy is from the elements' crystals and molecules, whose runs had their own cutoff and k-meshes, with no correction. The electrons' responses are plain r²SCAN's. The spectrum is of independent electrons on a finer mesh, with the empty bands raised by HSE06's shift. Tauc's line is fitted where α is 30,000 to 200,000 per cm, and no gap is given where it ends well below the cells' lowest transitions. The index is at 633 nm, from ε∞ in a finite field, with that spectrum's dispersion.", "check_against_measurements": {"summary": "Against measurements on dense films and bulk glasses of oxides and oxynitrides, this method's mean error, and its root-mean-square error in a change, were: density 1% low and 5% (45 cases); Young's modulus 18% low and 21% (29 cases); index 1% high and 3% (34 cases); dielectric constant κ 3% low and 37% (76 cases); Tauc gap 13% low and 23% (31 cases, and 1 with no value). Over amorphous materials of all sorts, they were 1% high and 2% for 50 bond lengths, and 1% high and 13% for 53 coordination numbers. No formation energy or thermal conductivity was compared.", "properties": {"density": {"bar": "met", "least_change_taken_as_resolved": "12%"}, "Young's modulus": {"bar": "missed, with an error in a change of 21% (23% among films), against a bar of 11% and 64% for predicting no change", "least_change_taken_as_resolved": "26%"}, "refractive index": {"bar": "missed, with an error in a change of 4.1% among films, against a bar of 3.5% and 19% for predicting no change", "least_change_taken_as_resolved": "7%"}, "dielectric constant κ": {"bar": "missed, with an error in a change of 37% (45% among films), against a bar of 15% and 90% for predicting no change", "least_change_taken_as_resolved": "57%"}, "Tauc gap": {"bar": "missed, with an error in a change of 23%, against a bar of 9% and 39% for predicting no change", "least_change_taken_as_resolved": "26%"}, "mean bond length": {"bar": "missed, with an error in a change of 2.7% among films, against a bar of 2% and 22% for predicting no change", "least_change_taken_as_resolved": "4%"}, "mean coordination number": {"bar": "missed, with an error in a change of 13% (15% among films), against a bar of 10% and 69% for predicting no change", "least_change_taken_as_resolved": "17%"}}}, "known_limit": "In the comparison with measurements, five of nine films with much La or Zr had a calculated κ of 1.6 to 1.8 times the measured one, though two of LaLuO₃ had a third too little. So a rise in κ that comes from adding either may not be real.", "atoms_in_the_cell": {"Hf": 23, "La": 16, "N": 18, "O": 43}, "density_g_per_cm3": 7.898, "youngs_modulus_gpa": 82.53, "mean_coordination": 5.821, "mean_bond_length_angstrom": 2.273, "formation_energy_ev_per_atom": -3.051, "static_dielectric_constant": 22.024, "refractive_index": 2.25, "tauc_gap_ev": 3.628, "bulk_modulus_gpa": 84.878, "shear_modulus_gpa": 30.842, "electronic_dielectric_constant": 4.806, "hse06_gap_between_levels_at_gamma_ev": 3.159, "failures": [], "structure_from_the_learned_potential": {"cubic_cell_side_angstrom": 11.579, "positions_angstrom": {"Hf": [[8.223, 4.12, 1.424], [7.283, 2.429, 10.575], [9.259, 9.293, 10.312], [0.506, 7.185, 5.275], [10.905, 2.906, 10.834], [10.73, 5.88, 0.327], [5.509, 1.372, 2.709], [0.113, 10.946, 11.563], [6.621, 5.161, 4.739], [5.528, 5.229, 10.157], [1.534, 3.252, 4.696], [9.818, 1.097, 8.48], [2.148, 1.61, 8.3], [8.641, 5.824, 9.714], [4.372, 9.492, 1.395], [9.751, 9.93, 6.951], [3.451, 9.694, 9.548], [0.01, 2.231, 2.209], [1.469, 7.769, 1.901], [7.761, 3.313, 7.026], [4.883, 2.414, 5.7], [11.395, 0.89, 5.797], [4.115, 7.773, 3.915]], "La": [[10.204, 5.064, 3.969], [7.63, 11.208, 0.862], [10.505, 9.808, 2.928], [8.545, 1.592, 4.49], [6.43, 0.024, 8.06], [11.182, 4.213, 7.478], [6.668, 7.865, 7.493], [4.006, 4.506, 2.501], [2.257, 5.31, 10.229], [0.144, 7.743, 8.75], [2.378, 0.106, 3.02], [4.009, 1.572, 11.079], [2.679, 9.838, 6.349], [6.93, 9.574, 4.328], [3.464, 5.475, 6.579], [7.496, 7.449, 1.202]], "N": [[9.6, 2.056, 6.705], [2.7, 11.566, 9.536], [1.9, 2.636, 2.725], [7.726, 4.557, 11.121], [10.402, 3.702, 1.201], [9.558, 7.3, 10.938], [5.958, 4.206, 6.49], [6.864, 6.668, 9.472], [1.145, 2.267, 6.521], [9.81, 10.577, 0.41], [10.93, 2.529, 4.148], [4.544, 11.476, 1.474], [0.044, 7.637, 3.372], [0.99, 6.626, 0.318], [11.073, 11.376, 7.485], [10.936, 4.858, 10.086], [3.427, 3.669, 5.153], [5.598, 8.39, 2.558]], "O": [[4.134, 5.69, 8.839], [6.29, 0.679, 10.6], [7.424, 9.3, 11.213], [7.117, 0.17, 3.192], [8.749, 10.901, 8.816], [3.967, 1.423, 7.304], [4.268, 5.361, 0.073], [0.478, 1.466, 0.119], [11.473, 8.725, 6.474], [2.945, 6.638, 2.62], [4.749, 5.957, 4.45], [2.97, 9.238, 2.817], [5.035, 9.682, 8.354], [9.306, 1.819, 10.51], [9.292, 5.97, 1.899], [11.523, 2.155, 9.006], [1.366, 5.784, 7.948], [5.536, 3.224, 9.994], [7.635, 9.863, 6.613], [1.321, 11.192, 5.018], [11.352, 9.685, 10.024], [2.511, 7.635, 5.454], [3.694, 8.77, 11.277], [8.362, 4.021, 5.05], [7.679, 2.019, 8.622], [0.02, 0.239, 2.389], [5.966, 2.988, 3.903], [4.738, 2.672, 1.375], [6.895, 5.137, 2.584], [10.532, 6.101, 5.996], [0.954, 9.663, 1.228], [2.242, 8.712, 8.361], [2.561, 2.999, 9.622], [9.756, 10.944, 5.018], [6.804, 1.495, 6.169], [7.192, 6.977, 5.372], [8.354, 9.119, 2.553], [8.828, 4.697, 8.035], [7.558, 2.197, 1.179], [4.761, 9.106, 5.343], [0.992, 5.145, 4.867], [9.377, 8.354, 8.321], [4.317, 0.904, 4.247]]}}, "structure_relaxed_by_dft": {"cubic_cell_side_angstrom": 11.518, "positions_angstrom": {"Hf": [[8.148, 4.117, 1.413], [7.213, 2.438, 10.515], [9.223, 9.248, 10.29], [0.552, 7.159, 5.24], [10.829, 2.926, 10.762], [10.683, 5.876, 0.357], [5.48, 1.35, 2.69], [0.176, 10.934, 11.493], [6.573, 5.103, 4.713], [5.525, 5.222, 10.08], [1.554, 3.204, 4.666], [9.745, 1.075, 8.45], [2.02, 1.548, 8.295], [8.615, 5.864, 9.628], [4.409, 9.433, 1.362], [9.69, 9.828, 6.938], [3.306, 9.661, 9.565], [0.014, 2.239, 2.164], [1.542, 7.75, 1.84], [7.716, 3.277, 7.007], [4.833, 2.309, 5.701], [11.321, 0.86, 5.754], [4.145, 7.743, 3.91]], "La": [[10.164, 5.036, 3.954], [7.643, 11.186, 0.85], [10.518, 9.757, 2.952], [8.475, 1.599, 4.459], [6.389, 11.496, 8.068], [11.128, 4.212, 7.409], [6.442, 7.787, 7.413], [3.985, 4.477, 2.493], [2.268, 5.309, 10.148], [0.147, 7.687, 8.718], [2.359, 0.057, 2.938], [3.949, 1.604, 11.024], [2.806, 9.873, 6.307], [6.983, 9.548, 4.336], [3.438, 5.425, 6.532], [7.483, 7.42, 1.236]], "N": [[9.538, 2.03, 6.668], [2.503, 11.51, 9.662], [1.904, 2.675, 2.662], [7.678, 4.561, 11.036], [10.337, 3.717, 1.183], [9.482, 7.276, 10.962], [5.903, 4.152, 6.473], [6.831, 6.69, 9.402], [1.114, 2.243, 6.484], [9.797, 10.538, 0.398], [10.868, 2.46, 4.113], [4.488, 11.423, 1.436], [0.109, 7.556, 3.308], [1.014, 6.604, 0.272], [11.019, 11.294, 7.464], [10.882, 4.89, 10.015], [3.436, 3.61, 5.096], [5.636, 8.387, 2.574]], "O": [[4.159, 5.782, 8.753], [6.228, 0.68, 10.539], [7.366, 9.277, 11.173], [7.087, 0.163, 3.156], [8.698, 10.805, 8.793], [3.857, 1.253, 7.258], [4.242, 5.323, 0.044], [0.504, 1.527, 0.096], [11.345, 8.671, 6.374], [3.014, 6.624, 2.564], [4.717, 5.914, 4.444], [3.032, 9.209, 2.81], [4.841, 9.719, 8.306], [9.235, 1.817, 10.468], [9.229, 5.925, 1.942], [11.444, 2.15, 8.95], [1.378, 5.768, 7.858], [5.49, 3.226, 9.864], [7.562, 9.736, 6.655], [1.299, 11.109, 4.949], [11.328, 9.614, 10.0], [2.547, 7.636, 5.416], [3.582, 8.66, 11.257], [8.318, 3.99, 5.009], [7.641, 1.998, 8.589], [0.032, 0.242, 2.286], [5.959, 2.92, 3.914], [4.757, 2.665, 1.351], [6.79, 5.107, 2.557], [10.475, 6.088, 5.941], [1.041, 9.662, 1.232], [2.189, 8.724, 8.277], [2.509, 2.994, 9.523], [9.631, 10.853, 5.012], [6.738, 1.428, 6.163], [7.153, 6.92, 5.324], [8.398, 9.069, 2.566], [8.779, 4.67, 7.982], [7.498, 2.205, 1.183], [4.831, 9.021, 5.385], [1.019, 5.089, 4.917], [9.386, 8.24, 8.332], [4.278, 0.841, 4.228]]}}, "run_times": ["melt and quench on the learned potential PET-MAD-S 1.6 (with VASP's single points, to correct its pressure), 6 runs (100 to 103 atoms): 8,427 to 10,723 s each on 4 vCPUs (AMD EPYC, Intel Xeon).", "r²SCAN+rVV10 relaxation in VASP, 6 runs (100 to 103 atoms): 544 to 3,971 s each on 16 vCPUs (AMD EPYC, Intel Xeon).", "r²SCAN response to a field in VASP, 4 runs (100 to 103 atoms): 3,270 to 4,370 s each on 16 vCPUs (AMD EPYC).", "r²SCAN+rVV10 force constants in VASP, 4 runs (100 to 103 atoms): 1,036 to 1,336 s each on 16 vCPUs (AMD EPYC, Intel Xeon).", "r²SCAN+rVV10 elastic constants in VASP, 6 runs (100 to 103 atoms): 2,015 to 4,732 s each on 16 vCPUs (AMD EPYC, Intel Xeon).", "HSE06 levels in VASP, 4 runs (100 to 103 atoms): 394 to 566 s each on 16 vCPUs (AMD EPYC, Intel Xeon).", "r²SCAN optical spectrum in VASP, 4 runs (100 to 103 atoms): 792 to 1,797 s each on 16 vCPUs (AMD EPYC, Intel Xeon)."]}